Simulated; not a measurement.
{"title": "On amorphous SiO₂ with 1.4 free OH per nm², HfCl₄ converts the oxide: one Si atom leaves with Cl ligands, and the rest of the reagent stays", "sort": "conversion", "process": "A model of a step in thermal atomic layer etching. Materials and reagents are varied systematically, so this pair needn't be a known or workable etch.", "surface": "amorphous SiO₂ with 1.4 free OH per nm². The reacting atom is one of the top Si atoms, chosen for its low coordination. It starts with 4 O as neighbours.", "notation": "Each energy is that of its equation's right side less the left, so it's negative where energy is released. What isn't in square brackets is a gas.", "series": [{"series": "On oxides, HfCl₄ converts the oxide: a metal atom leaves with Cl ligands, and the rest of the reagent stays", "what_changes": "the surface", "here": "amorphous SiO₂ with 1.4 free OH per nm²"}, {"series": "On amorphous SiO₂ with 1.4 free OH per nm², a reagent converts the oxide: one Si atom leaves with Cl ligands, and the rest of the reagent stays", "what_changes": "the reagent", "here": "HfCl₄"}, {"series": "On amorphous SiO₂ with 1.4 free OH per nm², MCl₄ converts the oxide: one Si atom leaves with Cl ligands, and the rest of the reagent stays", "what_changes": "the central atom M", "here": "Hf"}], "method": {"slab": "The slab was cut from a glass that the learned potential PET-MAD-S 1.6 quenched from the melt, and that r²SCAN+rVV10 relaxed to zero stress. Its lower part is held, and the cut bonds there are capped with H or OH. That potential chose which silanols to condense, and annealed the top, and r²SCAN+rVV10 then chose among several forms. For this record DFT relaxed all but the 34 held atoms of the slab's 95 (Si₂₉H₈O₅₈), in a periodic cell of 12.05 by 12.04 Å at 91° (1.45 nm²) that is 30 Å high.", "dft": "Plane-wave PAW DFT in our DFT code, with a cutoff of 570 eV (around which the plane waves fade out), the Γ point alone, Gaussian smearing of 0.02 eV and a dipole correction. Each gas is one molecule in a box, at the same cutoff. Structures were converged on r²SCAN+rVV10's own forces, to 0.03 eV/Å unless a doubt says otherwise, by our optimiser, in which a learned potential only chooses the next point. Each energy is then a single point with a search for lower electronic states, magnetic ones included. The values in HSE06-D3(BJ), rev-vdW-DF2, RPBE and ωB97M-V are such single points on r²SCAN+rVV10's structures, and not those methods' own minima or saddles. RPBE has no dispersion term, so can put a state that dispersion binds, as it does a large adsorbed molecule, far too high.", "search": "Each changed surface was searched with the potential PET-MAD-S 1.6, learned from r²SCAN without spin, with D3(BJ) added, in 432 relaxations from random starts, short hot dynamics, ligands placed anew and hops of anions. Only forms in which every ligand is whole and bonded to some metal atom or the new centre, and no other metal atom has moved by over 1.6 Å, were counted. None was counted in which a bridge between two other Si has opened. Those counts include a deeper search, from new starts and with more moves of anions, for the surface with 1 Hf in place of its Si atom. Molecules' shapes and spins were searched with the learned potential OrbMol-v2. DFT relaxed the lowest one or few of each, and its own lowest is given. A lower form may exist."}, "known_errors": ["This sort of step hasn't been checked against measurements on surfaces.", "A search with twice the effort and another seed led DFT to a form of one of the changed surfaces over 0.1 eV lower in 11 of 46 repeated cases (by up to 1.33 eV). Those repeats were made without any deeper search. On halides, slabs with 1.5 to 2.1 times the atoms changed 12 cases' energies by 0.076 eV on average (2.1% of their mean size), and by at most 0.22. VASP, on the same structures and where it found the same total moments, changed 26 cases' energies by 0.035 eV on average (1.3% of their mean size), and by at most 0.18. A finer k-mesh changed 24 cases' energies by 0.007 eV on average (0.2% of their mean size), and by at most 0.08.", "With two or more ligands on the atom, one search alone can miss a far lower form. ", "Molecules and crystals passed our check of the changes between like cases, against measured or tabulated enthalpies, which include the vibrations that these energies lack. r²SCAN+rVV10's mean errors, with their shares of the enthalpies' mean size, were 0.17 eV (5%) for 19 sublimations of halides, 0.10 eV (9%) for 13 gaseous dimers and adducts, 0.31 eV (33%) for 9 gas reactions that each exchange two to four F for Cl (half of it from InF₃ alone) and 0.33 eV (35%) for 4 reactions that form gaseous acetylacetonates. In the first two groups its values mostly lie above the enthalpies. On r²SCAN+rVV10's structures the four shares were 4, 8, 50 and 52% in HSE06-D3(BJ); 11, 10, 39 and 46% in rev-vdW-DF2; 43, 42, 41 and 53% in RPBE; 4, 5, 35 and 24% in ωB97M-V.", "Energies are electronic ones, extrapolated to no smearing, with no zero-point, thermal or entropy terms and no spin–orbit coupling. They hold for this slab and coverage, and the slab's size wasn't varied for this case.", "These are differences between minima. No barrier was calculated, nor any decomposition of the ligands, and each gas is the one written molecule, though some would condense or form larger ones.", "A conversion counts from the free reagent and the bare surface, so it includes the binding of all that stays. The merely adsorbed reagent may lie far lower, so a negative value doesn't show that the oxide is etched."], "doubts": ["This is one patch of 1.5 nm² of one glass, whose sites differ from each other and from other patches'. It has strained small rings, and hollows about 5 Å deep. Its two silanols are a vicinal pair, with no hydrogen bond. One top Si is strongly flattened, and may be unusually reactive.", "The reacting Si is in a strained three-membered ring, so it's probably more reactive than most of a silica surface."], "values": [{"quantity": "energy of the conversion", "definition": "[the starting surface] + HfCl₄ → [the surface with 1 Hf in place of its Si atom] + SiCl₄", "eV": {"r²SCAN+rVV10": 0.86, "HSE06-D3(BJ)": 0.74, "rev-vdW-DF2": 0.75, "RPBE": 0.84, "ωB97M-V": 0.82}, "agreement": "The 4 methods with dispersion agree on the sign, and span 0.12 eV, or 14% of r²SCAN+rVV10's value. RPBE, without dispersion, has the same sign as r²SCAN+rVV10."}], "states": {"about": "All of these are r²SCAN+rVV10's, unless a key names another method. An atom's number is its place in the cell, and a bonded neighbour is any atom within about 1.3 times the sum of the covalent radii. A slab's gap and edges are those of the whole thin slab at its k-points, surface states and underside included, so they aren't the material's own. Where a molecule has no bound empty level, its LUMO is a state of its box. The dipole is the whole cell's, and is positive where its positive end is on top. Numbers differ from state to state. Positions are those of the reacting atom, its ligands and their bonded neighbours, or of the atoms around a vacancy, with the vacuum along +z.", "each": [{"state": "the starting surface", "formula": "Si₂₉H₈O₅₈", "bonded_neighbours_Å": {"Si79": "O94 1.62, O70 1.62, O68 1.65, O80 1.67"}, "bonds_that_tie_it_to_the_surface_Å": {"Si79": [1.62, 1.65, 1.67]}, "bader_charges_e": {"Si79": 3.34}, "gap_eV": {"r²SCAN+rVV10": 5.78, "HSE06-D3(BJ)": 6.88}, "band_edges_from_the_vacuum_eV": {"r²SCAN+rVV10": {"highest_filled": -7.85, "lowest_empty": -2.07}, "HSE06-D3(BJ)": {"highest_filled": -8.77, "lowest_empty": -1.89}}, "dipole_e_Å": -0.31, "positions_Å": "O68 11.74 6.12 13.35; O70 9.80 6.16 15.10; Si79 11.40 6.35 14.95; O80 12.15 7.78 15.38; O94 12.05 5.18 15.87"}, {"state": "HfCl₄", "formula": "HfCl₄", "bonded_neighbours_Å": {"Hf1": "Cl5 2.30, Cl4 2.30, Cl2 2.30, Cl3 2.30"}, "bader_charges_e": {"Hf1": 2.39, "Cl5": -0.6}}, {"state": "the surface with 1 Hf in place of its Si atom", "formula": "HfSi₂₈H₈O₅₈", "other_starts_relaxed_by_dft_lie_higher_by_eV": [0.03, 0.32], "bonded_neighbours_Å": {"Hf95": "O93 1.90, O70 1.96, O68 1.96, O79 2.00"}, "bonds_that_tie_it_to_the_surface_Å": {"Hf95": [1.96, 1.96, 2.0]}, "bader_charges_e": {"Hf95": 2.69}, "gap_eV": {"r²SCAN+rVV10": 5.57, "HSE06-D3(BJ)": 6.69}, "band_edges_from_the_vacuum_eV": {"r²SCAN+rVV10": {"highest_filled": -7.62, "lowest_empty": -2.06}, "HSE06-D3(BJ)": {"highest_filled": -8.54, "lowest_empty": -1.85}}, "dipole_e_Å": -0.47, "positions_Å": "O68 11.66 6.07 13.26; O70 9.28 5.99 15.31; O79 12.24 7.93 15.59; O93 12.11 4.85 16.05; Hf95 11.21 6.26 15.16"}, {"state": "SiCl₄", "formula": "SiCl₄", "bonded_neighbours_Å": {"Si1": "Cl3 2.02, Cl2 2.02, Cl5 2.02, Cl4 2.02"}, "bader_charges_e": {"Si1": 3.03, "Cl2": -0.76, "Cl3": -0.76, "Cl4": -0.76, "Cl5": -0.76}, "homo_lumo_gap_eV": {"r²SCAN+rVV10": 7.09, "HSE06-D3(BJ)": 7.9}, "positions_Å": "Si1 8.27 8.19 8.22; Cl2 9.40 6.59 7.73; Cl3 6.59 7.57 9.15; Cl4 9.31 9.40 9.46; Cl5 7.77 9.21 6.54"}]}, "run_times": ["r²SCAN+rVV10 relaxation in our DFT code, with the learned potential PET-MAD choosing the steps, 4 runs (95 atoms): 63 to 91 s each on 16 vCPUs (AMD EPYC).", "r²SCAN+rVV10 single point in our DFT code, with a search for lower electronic states, 4 runs (95 atoms): 76 to 127 s each on 16 vCPUs (AMD EPYC).", "search for low forms with the learned potential PET-MAD and D3(BJ), 5 runs (95 to 98 atoms): 1,967 to 6,068 s each on 16 vCPUs (AMD EPYC).", "rev-vdW-DF2 single point in our DFT code, with a search for lower electronic states, 2 runs (95 atoms): 56 to 82 s each on 16 vCPUs (AMD EPYC).", "RPBE single point in our DFT code, with a search for lower electronic states, 2 runs (95 atoms): 34 to 53 s each on 16 vCPUs (AMD EPYC, Intel Xeon).", "HSE06-D3(BJ) single point in our DFT code, with a search for lower electronic states (95 atoms): 17 s on one H200.", "ωB97M-V single point in our DFT code, with a search for lower electronic states (95 atoms): 24 s on one H200.", "search for a molecule's low forms with the learned potential OrbMol-v2, 2 runs (5 atoms): 9 to 13 s each on 8 vCPUs (AMD EPYC, Intel Xeon).", "r²SCAN+rVV10 relaxation of a molecule in our DFT code, with the learned potential OrbMol-v2 choosing the steps, 2 runs (5 atoms): 17 s each on 16 vCPUs (AMD EPYC).", "r²SCAN+rVV10 single point of a molecule in our DFT code, with a search for lower electronic states, 2 runs (5 atoms): 31 to 41 s each on 8 vCPUs (AMD EPYC).", "rev-vdW-DF2 single point of a molecule in our DFT code, with a search for lower electronic states, 2 runs (5 atoms): 20 to 23 s each on 8 vCPUs (AMD EPYC).", "RPBE single point of a molecule in our DFT code, with a search for lower electronic states, 2 runs (5 atoms): 10 to 12 s each on 8 vCPUs (AMD EPYC).", "HSE06-D3(BJ) single point of a molecule in our DFT code, with a search for lower electronic states (5 atoms): 12 s on one H100.", "ωB97M-V single point of a molecule in our DFT code, with a search for lower electronic states (5 atoms): 16 s on one H200.", "HSE06-D3(BJ) single point in our DFT code, with a search for lower electronic states (95 atoms): 13 s on one H100.", "ωB97M-V single point in our DFT code, with a search for lower electronic states (95 atoms): 28 s on one H100.", "HSE06-D3(BJ) single point of a molecule in our DFT code, with a search for lower electronic states (5 atoms): 25 s on 8 vCPUs (AMD EPYC).", "ωB97M-V single point of a molecule in our DFT code, with a search for lower electronic states (5 atoms): 87 s on 8 vCPUs (AMD EPYC)."]}